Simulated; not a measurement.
{"kind": "a ferroelectric domain wall in a random alloy", "material": "Al₀.₈₃₃Ga₀.₁₆₇N", "phase": "wurtzite (P6₃mc), whose non-polar parent has flat hexagonal layers. That phase is assumed, and needn't be the stable one, nor switch in practice", "condition": "on its own relaxed lattice", "wall": "180° wall on (10-10), the zigzag inversion boundary IDB*", "method": "Plane-wave PAW DFT at 0 K, with no applied field and no zero-point energy, in the DFT code, whose builds are named with the runs below. The main method is r²SCAN+rVV10, on whose forces the structures were relaxed. The periodic cell has 216 sites and two walls, and is 24 Å long. It holds one random arrangement (number 3), with the guests spread evenly over the planes, and its lattice is the single domain's, relaxed in the host's shape. The wall's energy is the mean of four walls, from two cells in which the domains have changed places, so that the alloy's local preference for either domain cancels. One wall was then put at four places, 2.7 Å apart, which climbing elastic bands join, with the wall held flat, so that all the rows of atoms in one plane reverse together. A wall that moves row by row meets lower barriers. The learned potential PET-MAD proposed starts and steps. It relaxed 6 shaken copies of each single domain, 11 of each place of the wall and several starting paths for each band, and DFT tried the lowest. A copy of a single domain in which a row had reversed wasn't counted, though in a rich alloy one can be lower. The values in r²SCAN, PBEsol, LDA and HSE06 are single points on the main method's structures, stretched as each one's lattice of the pure host is, which tend to agree better than separate relaxations would. In a rich alloy the pure host's stretch leaves the other methods under stress. The DFT code's energies are on a shifted 2×2×1 k-mesh, at a cutoff of 540 eV (510 in HSE06). Its search for lower electronic states was on for each of those points, which were closed shells, without spin.", "numerical_checks": "One arrangement in a small cell is only a sample. Along one series of AlScN the wall's energy strayed from a smooth trend by up to about 20%. Barriers hold only for the cell that is named, since in AlN eight lone defects' effects on one changed by 100% of their mean size, on average, in a cell of twice the area.", "series": ["The 180° wall on (10-10), the zigzag inversion boundary IDB*, in AlN alloyed with Ga, in arrangement 3, changing the share of its Al that is replaced", "The 180° wall on (10-10), the zigzag inversion boundary IDB*, in AlN with about 17% of its Al replaced, in arrangement 3, changing the guests"], "lab_check": "No measured barrier or binding energy was found, nor any directly measured wall energy, so those are unchecked. The main method met five of six marks on walls' structure and gap, which were set beforehand. At GaN's (10-10) wall one domain's Ga layers lie 7.5 pm along c from the other's N layers, against a measured 8 ± 1 (7% less), and the wall expands by 4.7 pm, against 0 ± 4, which is the miss (1.7% of the planes' spacing; Labat et al., doi:10.1021/acsnano.5b03857). That plane is lower than (11-20), as is seen. The gap there is unchanged within 0.4%, where luminescence suggests a fall of 0.55% (arXiv:1607.04036). That met its mark only barely, so small changes of a gap shouldn't be trusted. In GaN with 31% Sc, the steps between facing columns are 2% larger for the metals, and 15% smaller for N, than those imaged in a film that its authors modelled at that share (arXiv:2312.08645).", "wall_energy_mJ_per_m2": {"r²SCAN+rVV10": 277, "r²SCAN": 263, "PBEsol": 269, "LDA": 284, "HSE06": 264}, "mean_barrier_of_the_three_steps_in_both_directions_mJ_per_m2": {"r²SCAN+rVV10": 569, "r²SCAN": 568, "PBEsol": 523, "LDA": 550, "HSE06": 564}, "agreement": "The methods agree on the sign of the wall's energy, and span 7% of the largest value. The methods agree on the sign of the mean barrier to one step of the wall, and span 8% of the largest value.", "frame": "The wall lies in the xy plane, with the domain A above it and B below, and a step moves it upwards, so that B grows. From the non-polar parent, A's cations are shifted against its anions towards +x, and B's towards −x, and at a 90° wall both towards +z as well. A row is a line of atoms along x.", "steps": [{"band": 1, "cations_in_the_rows_that_reverse": {"Al": 10, "Ga": 2}, "barrier_upwards_and_downwards_eV": {"r²SCAN+rVV10": [3.379, 3.402], "r²SCAN": [3.382, 3.402], "PBEsol": [3.113, 3.136], "LDA": [3.227, 3.243], "HSE06": [3.349, 3.361]}}, {"band": 2, "cations_in_the_rows_that_reverse": {"Al": 10, "Ga": 2}, "barrier_upwards_and_downwards_eV": {"r²SCAN+rVV10": [3.218, 3.191], "r²SCAN": [3.217, 3.193], "PBEsol": [2.979, 2.951], "LDA": [3.087, 3.066], "HSE06": [3.189, 3.174]}}, {"band": 3, "cations_in_the_rows_that_reverse": {"Al": 10, "Ga": 2}, "barrier_upwards_and_downwards_eV": {"r²SCAN+rVV10": [3.364, 3.421], "r²SCAN": [3.368, 3.422], "PBEsol": [3.101, 3.155], "LDA": [3.216, 3.262], "HSE06": [3.335, 3.383]}}], "in_r²SCAN+rVV10": {"lattice_Å": {"a": 3.115, "c": 5.012}, "shift_between_the_domains_as_a_share_of_the_pure_host's": 1.019, "wall's_area_in_the_cell_Å2": 93.7, "pure_host's_wall_energy_mJ_per_m2": 257, "bonds_and_charges": {"about": "An ion's neighbours are the counter-ions within 1.27 times the mean of its three shortest bonds.", "in_a_single_domain": {"Al": {"ions_by_number_of_neighbours": {"4": 90}, "shortest_mean_longest_bond_Å": [1.872, 1.89, 1.909], "least_and_most_Bader_charge": [2.5, 2.5]}, "N": {"least_and_most_Bader_charge": [-2.5, -1.89]}, "Ga": {"ions_by_number_of_neighbours": {"4": 18}, "shortest_mean_longest_bond_Å": [1.927, 1.941, 1.956], "least_and_most_Bader_charge": [1.65, 1.67]}}, "within_2.9_Å_of_the_walls": {"Al": {"ions_by_number_of_neighbours": {"4": 40}, "shortest_mean_longest_bond_Å": [1.86, 1.884, 1.93], "least_and_most_Bader_charge": [2.5, 2.51]}, "N": {"least_and_most_Bader_charge": [-2.51, -2.08]}, "Ga": {"ions_by_number_of_neighbours": {"4": 8}, "shortest_mean_longest_bond_Å": [1.913, 1.935, 1.991], "least_and_most_Bader_charge": [1.66, 1.68]}}}}, "gap_on_the_k-mesh,_which_misses_Γ,_in_a_single_domain_and_with_the_walls_eV": {"r²SCAN+rVV10": [5.11, 5.01], "HSE06": [5.92, 5.82]}, "structure_in_r²SCAN+rVV10": {"about": "The atoms within 2.9 Å of the plane where the domains were joined, in Å.", "cell": [[10.024, 0.0, 0.0], [0.0, 9.345, 0.0], [-0.027, 1.557, 24.344]], "atoms": ["Al -0.343 6.218 -1.791", "N 2.750 6.224 -1.811", "Al -0.355 0.000 -1.806", "N 2.775 -0.038 -1.844", "Al -0.378 3.128 -1.799", "N 2.799 3.158 -1.800", "Al 4.640 6.224 -1.802", "N 7.791 6.187 -1.828", "Al 4.658 0.000 -1.808", "N 7.783 0.041 -1.837", "Al 4.679 3.119 -1.808", "N 7.755 3.118 -1.815", "Al 2.168 7.782 -0.947", "N 0.238 7.789 -0.941", "Ga 2.185 1.556 -0.954", "N 0.200 1.566 -0.963", "Al 2.164 4.679 -0.933", "N 0.242 4.663 -0.926", "Ga 7.178 7.787 -0.958", "N 5.187 7.783 -0.929", "Al 7.173 1.566 -0.938", "N 5.251 1.555 -0.942", "Al 7.160 4.664 -0.946", "N 5.245 4.678 -0.941", "Al 0.342 7.788 0.944", "N 2.262 7.793 0.937", "Ga 0.302 1.562 0.967", "N 2.287 1.555 0.977", "Al 0.343 4.668 0.952", "N 2.264 4.669 0.950", "Al 5.318 7.789 0.952", "N 7.227 7.820 0.973", "Al 5.334 1.556 0.946", "N 7.262 1.560 0.942", "Al 5.329 4.672 0.946", "N 7.244 4.636 0.925", "Al 2.853 9.338 1.818", "N -0.292 9.303 1.844", "Al 2.858 3.118 1.815", "N -0.297 3.159 1.849", "Al 2.846 6.234 1.803", "N -0.214 6.228 1.813", "Al 7.845 9.358 1.816", "N 4.739 9.348 1.821", "Al 7.842 3.112 1.813", "N 4.748 3.115 1.822", "Ga 7.867 6.220 1.810", "N 4.737 6.227 1.820"]}, "run_times": ["r²SCAN+rVV10 relaxation of the unit cell, with starts or steps proposed by the learned potential PET-MAD, and its Berry phases (4 atoms): 26 s on 8 vCPUs (AMD EPYC).", "r²SCAN+rVV10 relaxations and elastic bands of a clean wall in the DFT code, with starts or steps proposed by the learned potential PET-MAD (36 atoms): 259 s on 8 vCPUs (AMD EPYC).", "r²SCAN+rVV10 single points, with a search for lower electronic states (36 atoms): 39 s on 8 vCPUs (AMD EPYC).", "r²SCAN+rVV10 relaxations of the alloy's two single domains, in the DFT code, with starts or steps proposed by the learned potential PET-MAD (216 atoms): 368 s on 16 vCPUs (AMD EPYC).", "r²SCAN+rVV10 relaxations of the alloy with the wall at one place, in the DFT code, with starts or steps proposed by the learned potential PET-MAD, 5 runs (216 atoms): 115 to 172 s each on 16 vCPUs (AMD EPYC).", "r²SCAN+rVV10 elastic bands of one step of the wall, in the DFT code, with starts or steps proposed by the learned potential PET-MAD, 3 runs (216 atoms): 696 to 920 s each on 16 vCPUs (AMD EPYC).", "r²SCAN+rVV10 single points, with a search for lower electronic states (216 atoms): 310 s on 16 vCPUs (AMD EPYC).", "r²SCAN relaxation of the unit cell, with starts or steps proposed by the learned potential PET-MAD, and its Berry phases (4 atoms): 22 s on 8 vCPUs (AMD EPYC).", "r²SCAN single points, with a search for lower electronic states (216 atoms): 306 s on 16 vCPUs (AMD EPYC).", "PBEsol relaxation of the unit cell, with starts or steps proposed by the learned potential PET-MAD, and its Berry phases (4 atoms): 20 s on 8 vCPUs (AMD EPYC).", "PBEsol single points, with a search for lower electronic states (216 atoms): 183 s on 16 vCPUs (AMD EPYC).", "LDA relaxation of the unit cell, with starts or steps proposed by the learned potential PET-MAD, and its Berry phases (4 atoms): 17 s on 8 vCPUs (AMD EPYC).", "LDA single points, with a search for lower electronic states (216 atoms): 179 s on 16 vCPUs (AMD EPYC).", "HSE06 relaxation of the unit cell, with starts or steps proposed by the learned potential PET-MAD (4 atoms): 19 s on 8 vCPUs (AMD EPYC).", "HSE06 single points, with a search for lower electronic states (216 atoms): 120 s on one H200."]}